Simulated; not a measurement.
{"formula": "TbGa3(BO3)4", "space_group": "R32", "property": "relaxed structure and formation energy", "method": {"name": "r²SCAN", "program": "our DFT code", "known_error": "On compounds of trivalent lanthanides with 4f in the core in our tests, it missed measured volumes by 1.5% and five formation enthalpies by 0.1 eV per atom on average. Its competing phases and elements may have used any of our builds. Put on one zero, their energies agreed within 0.13 meV per atom in nine of ten, but about one magnetic run in fifty ended in another state."}, "notes": ["A learned potential took the relaxation's first steps, and DFT finished it. No distortion of lower symmetry was looked for, except any that an order of spins or orbitals brings, so the crystal may be unstable against one.", "The hull is built from a list of measured and predicted phases of these elements, in the same method. Most of those were relaxed by a learned potential and then loosely by DFT, which in a few left the potential's cell as it was.", "A label such as B1 counts that element's sites, in the structure's order.", "Our list of phases has no other structure of this formula, so none was compared.", "The relaxed crystal is itself among the listed phases, one from the Materials Project.", "Tb is calculated as trivalent, with its 4f electrons held in the core, so their moment and levels are left out. Its PAW file is pslibrary's, regenerated with an added f projector that was set by agreement with VASP.", "Holding 4f in the core leaves false steps in formation energy from one lanthanide to the next. In our tests against measurement, and relative to La₂O₃, the sesquioxides in plain r²SCAN are bound too weakly by 0.4 eV for each Pr, 0.25 for Nd and 0.1 for Sm, and too strongly by up to 0.1 for Tb to Er and 0.2 for Tm. Gd's and Lu's, with 4f in the valence, are 0.15 and 0.2 too weak on that scale. The steps are smaller in alloys. The energy above the hull mostly cancels these steps. A frozen 4f shell overstates the lanthanides' contraction. In our r²SCAN tests against measured cells, insulators' volumes were typically 2% too large with Pr or Nd and 1 to 2% too small with Dy to Tm, against 0.5% too large with Y, La or Lu. Tb's filled 4f level can really lie above the anions' bands, and narrow the gap greatly. Tb₂O₃'s measured optical gap is 3.8 eV (quoted by Gillen et al., arXiv:1208.0503), while in our test HSE06 gave 5.1 with Tb's 4f shell frozen.", "The gap in r²SCAN is usually too narrow, unless a real 4f level lies inside it."], "values": {"formation_energy_eV_per_atom": -2.602, "energy_above_hull_meV_per_atom": 7, "band_gap_eV": 5.53, "gap_is_direct": false, "least_direct_gap_eV": 5.82, "density_g_per_cm3": 5.22, "volume_Å3_per_atom": 9.6, "magnetic_order_without_4f_moments": "none", "dimensions_of_bonding": 3, "is_polar": false, "nearest_neighbours_Å": {"B–O": 1.37, "Ga–O": 1.93, "Tb–O": 2.34}, "neighbours": {"Tb": "6 O at 2.34 Å [distorted TbO₆ trigonal prism; 6 more O at 3.12 Å]", "Ga": "6 O (2 at 1.93, 2 at 1.98 and 2 at 2.00 Å) [GaO₆ octahedron, angles 77 to 101°]", "B1 and B2": "3 O at 1.37 to 1.38 Å", "O1 and O2": "1 B at 1.37 to 1.38 Å and 2 Ga at 1.98 to 2.00 Å", "O3": "1 B at 1.37 Å, 1 Ga at 1.93 Å (B–O–Ga 132°) and 1 Tb at 2.34 Å"}, "shortest_distances_of_other_pairs_Å": {"Ga–Ga": 3.12, "Tb–Ga": 3.72}, "lowest_mixture_of_other_formulas": [{"formula": "TbB3O6", "space_group": "Pnma", "share_of_atoms": 0.5, "formation_energy_eV_per_atom": -3.003, "structure_is_from": "the Materials Project"}, {"formula": "Ga2O3", "space_group": "C2/m", "share_of_atoms": 0.25, "formation_energy_eV_per_atom": -2.087, "structure_is_from": "the Materials Project"}, {"formula": "GaBO3", "space_group": "R-3c", "share_of_atoms": 0.25, "formation_energy_eV_per_atom": -2.343, "structure_is_from": "the Materials Project"}], "energy_above_that_mixture_meV_per_atom": 7}, "structure": {"cell": {"a": 9.455, "c": 7.438}, "sites": [["Tb", "3a", 0, 0, 0], ["Ga", "9d", 0.5511, 0, 0], ["B", "3b", 0, 0, 0.5], ["B", "9e", 0.4464, 0, 0.5], ["O", "9e", 0.5918, 0, 0.5], ["O", "9e", 0.8543, 0, 0.5], ["O", "18f", 0.0272, 0.2126, 0.1837]], "relaxed_in": "r²SCAN", "before_relaxation": {"source": "a calculated one from the Materials Project", "space_group": "R32", "cell": {"a": 9.557, "c": 7.543}, "sites": [["Tb", "3a", 0, 0, 0], ["Ga", "9d", 0.5482, 0, 0], ["B", "3b", 0, 0, 0.5], ["B", "9e", 0.4497, 0, 0.5], ["O", "9e", 0.5944, 0, 0.5], ["O", "9e", 0.855, 0, 0.5], ["O", "18f", 0.0233, 0.2091, 0.1844]]}}, "notes_on_the_results": {"notes": ["Through its 6 O, Tb shares corners with 6 Ga and 6 B. Through its 6 O, Ga shares edges with 2 Ga, and corners with 2 Tb and 6 B. Through its 3 O, B1 shares corners with 6 Ga. Through its 3 O, B2 shares corners with 2 Tb and 4 Ga.", "The formation energy is relative to hcp Tb (taken without spin, though weak 5d moments would lower that metal by about 20 meV per atom in r²SCAN with 4f frozen), α-Ga, α-rhombohedral B and O₂ molecules.", "No moments survive from a start with parallel spins.", "The band gap is indirect, from the zone-boundary point k = (0, 1, 0.5) to Γ. The least direct gap lies at Γ. Here k is in the reciprocal axes of the conventional cell."]}, "run_times": {"relaxation_and_ground_state": ["The learned potential PET-OMat, first guess at the structure, which DFT may not use (20 atoms): 9 s on 4 vCPUs (Intel Xeon).", "Our DFT code, r²SCAN single point, 2 runs (20 atoms): 10 s (54 k-points, spin-polarised) and 15 s (208 k-points) on 4 vCPUs (Intel Xeon 6975P-C).", "Our DFT code, r²SCAN relaxation (20 atoms, 54 k-points, 5 steps): 12 s on 4 vCPUs (Intel Xeon 6975P-C).", "Our DFT code, r²SCAN single point with band energies, 2 runs (20 atoms, 54 k-points): 10 s (bands at 6 k-points) and 31 s (bands at 63 k-points) on 4 vCPUs (Intel Xeon).", "Our DFT code, r²SCAN single point with band energies (20 atoms, 54 k-points, bands at 12 k-points): 7 s on 16 vCPUs (AMD EPYC).", "Together these used 7.7 vCPU-minutes."]}}